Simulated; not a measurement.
{"formula": "BaSr2Ir", "space_group": "Cm", "property": "plasma frequency and Fermi velocity", "method": {"name": "r²SCAN+rVV10", "program": "The DFT code and BoltzTraP2 26.3.1", "known_error": "In our tests on 28 metals, its plasma frequencies missed the measured ones by 13% in the median and were mostly too high, most of all in the magnets Fe and FeSn, at 1.7 and 2.6 times the measured."}, "notes": ["BoltzTraP2 interpolated the bands from 179 irreducible k-points. The sums over the Fermi surface are at 300 K, without spin–orbit coupling. The plasma frequency is Drude's, unscreened. All electrons are taken to have one mean free path λ, which isn't calculated. Correlations that make electrons heavier are left out."], "structure": {"cell": {"a": 7.562, "b": 13.028, "c": 7.183, "beta": 90.5}, "sites": [["Ba", "4b", 0, 0.1733, 0], ["Sr", "2a", 0.1861, 0, 0.457], ["Sr", "2a", 0.4772, 0, 0.0023], ["Sr", "4b", 0.154, 0.3264, 0.4548], ["Ir", "4b", 0.3278, 0.168, 0.2232]], "relaxed_in": "r²SCAN+rVV10", "starting_structure": "a calculated one from the Alexandria database"}, "values": {"plasma_frequency_eV": 2.03, "rms_fermi_velocity_1e5_m_per_s": 3.67, "resistivity_times_mean_free_path_1e-16_ohm_m2": 45.3, "lowest_plasma_frequency_eV": 1.95, "highest_plasma_frequency_eV": 2.12, "resistivity_times_mean_free_path_along_best_axis_1e-16_ohm_m2": 43.4, "resistivity_times_mean_free_path_along_worst_axis_1e-16_ohm_m2": 48.5}, "ground_state": {"method": "r²SCAN+rVV10", "program": "dft", "energy_above_hull_meV_per_atom": 69, "magnetic_order": "none"}, "notes_on_the_results": {"notes": ["The plasma frequency is 2.12 eV at 4° from a, 2.02 at 4° from the normal to the ab plane and 1.95 along b, with a root mean square of 2.03. On their own k-mesh, these sums have 0.52 states per eV and atom at the Fermi level.", "The resistivity times λ is 43.4 × 10⁻¹⁶ Ω m² at 20° from c, 44.2 at 20° from the normal to the bc plane and 48.5 along b, with a harmonic mean of 45.3.", "The remaining notes are on the crystal's structure and ground state.", "Another structure of this formula, one from Alexandria in space group Cmcm, lies 27 meV per atom below the crystal."]}, "run_times": {"this_property": ["r²SCAN+rVV10 single point with band energies, 3 runs (8 atoms, 128 k-points): from 10 s (bands at 67 k-points) to 45 s (bands at 179 k-points) on 16 vCPUs, summing to 73 s.", "BoltzTraP2, band interpolation and Boltzmann transport, 2 runs (8 atoms, 4 bands): 2 s (67 irreducible k-points) and 2 s (179 irreducible k-points) on 4 vCPUs (Intel Xeon).", "Together these used 20 vCPU-minutes."]}}